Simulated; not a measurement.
{"series": "added Cl (3 for each (1×1) cell), on bare (110) faces of the class: compound semiconductor", "what_changes": "the material, and with it the slab's cell and thickness", "about": "These values are gathered from the members' own records, and the series may have further members that aren't given here. A pair of members is compared in the methods that have both. The methods disagree on it if two put it in opposite orders, each by more than any stated margin, and it's otherwise too close to tell if one is within that margin. Signs are counted likewise. A percentage is null where the mean size is within the margin. Agreement between methods doesn't show that they're right.", "quantities": [{"quantity": "the mean energy of 1/2 Cl₂(g) → Cl(surface), in eV", "methods_and_checks": ["r²SCAN+rVV10, on the lowest structures that a search on learned potentials and DFT's relaxations found. A mean or a change counts from the starting surface. RPBE, rev-vdW-DF2 and HSE06 are single points on the r²SCAN+rVV10 structures and lattice, and of those only rev-vdW-DF2 has dispersion. The cell keeps the untreated lattice, so a modified layer can be strained. Energies have no zero-point, thermal or spin–orbit terms, and none is a barrier. Against measurements, r²SCAN+rVV10 overbound atoms on metals by a mean 12% of their bonds (28% for halogens), where RPBE erred by 5%, and its shifts of levels were off by 38%. Both missed our marks. No binding energy was checked on a semiconductor."], "members": [{"member": "bare GaAs(110), at 13.3 per nm²", "note": "Back bonds broken in the cell: 20. Added atoms that lie beneath a neighbour: 9. Atoms other than H, N, O, S and halogens that lie over 1.2 Å from the starting places that they best match: 5 As (up to 3.1 Å) and 6 Ga (up to 5.0 Å; 5 lifted by over 1.5 Å, and at most 4.5). With so many moved, another matching of the atoms could give far fewer broken and new bonds. New bonds among the surface's own atoms: 8 As–As and 3 As–Ga.", "r²SCAN+rVV10": -1.66, "RPBE": -1.26, "rev-vdW-DF2": -1.53, "HSE06": -1.44}, {"member": "bare InP(110), at 12.2 per nm²", "note": "Back bonds broken in the cell: 16. Added atoms that lie beneath a neighbour: 6. Atoms other than H, N, O, S and halogens that lie over 1.2 Å from the starting places that they best match: 4 In (up to 1.8 Å) and 6 P (up to 7.4 Å; 6 lifted by over 1.5 Å, and at most 3.8). With so many moved, another matching of the atoms could give far fewer broken and new bonds. New bonds among the surface's own atoms: 7 P–P and 1 In–P.", "r²SCAN+rVV10": -1.76, "RPBE": -1.23, "rev-vdW-DF2": -1.58, "HSE06": -1.47}, {"member": "bare In₀.₅Ga₀.₅As(110), at 12.3 per nm²", "note": "Back bonds broken in the cell: 21. Added atoms that lie beneath a neighbour: 5. Atoms other than H, N, O, S and halogens that lie over 1.2 Å from the starting places that they best match: 6 As (up to 3.0 Å), 3 Ga (up to 5.5 Å; 3 lifted by over 1.5 Å, and at most 4.6) and 3 In (up to 4.8 Å; 3 lifted by over 1.5 Å, and at most 2.2). With so many moved, another matching of the atoms could give far fewer broken and new bonds. New bonds among the surface's own atoms: 9 As–As and 3 As–In.", "r²SCAN+rVV10": -1.67, "RPBE": -1.3, "rev-vdW-DF2": -1.53, "HSE06": -1.44}], "agreement": {"margin": 0.03, "all methods": {"on_each_member's_sign": {"agree": 3, "disagree": 0}, "on_each_pair's_order": {"agree": 0, "disagree": 1, "too_close_to_tell": 2}}, "RPBE against r²SCAN+rVV10": {"on_each_member's_sign": {"agree": 3, "disagree": 0}, "on_each_pair's_order": {"agree": 0, "disagree": 1, "too_close_to_tell": 2}, "mean_difference": 0.433, "mean_absolute_difference_as_percent_of_the_mean_size": 25.5, "mean_absolute_difference_in_changes_between_members_as_percent_of_their_mean_size": 160.0}, "rev-vdW-DF2 against r²SCAN+rVV10": {"on_each_member's_sign": {"agree": 3, "disagree": 0}, "on_each_pair's_order": {"agree": 2, "disagree": 0, "too_close_to_tell": 1}, "mean_difference": 0.15, "mean_absolute_difference_as_percent_of_the_mean_size": 8.8, "mean_absolute_difference_in_changes_between_members_as_percent_of_their_mean_size": 50.0}, "HSE06 against r²SCAN+rVV10": {"on_each_member's_sign": {"agree": 3, "disagree": 0}, "on_each_pair's_order": {"agree": 0, "disagree": 0, "too_close_to_tell": 3}, "mean_difference": 0.247, "mean_absolute_difference_as_percent_of_the_mean_size": 14.5, "mean_absolute_difference_in_changes_between_members_as_percent_of_their_mean_size": 70.0}}}, {"quantity": "the rise of the vacuum level over the slab's inside, in eV", "methods_and_checks": ["r²SCAN+rVV10, on the lowest structures that a search on learned potentials and DFT's relaxations found. A mean or a change counts from the starting surface. RPBE, rev-vdW-DF2 and HSE06 are single points on the r²SCAN+rVV10 structures and lattice, and of those only rev-vdW-DF2 has dispersion. The cell keeps the untreated lattice, so a modified layer can be strained. Energies have no zero-point, thermal or spin–orbit terms, and none is a barrier. Against measurements, r²SCAN+rVV10 overbound atoms on metals by a mean 12% of their bonds (28% for halogens), where RPBE erred by 5%, and its shifts of levels were off by 38%. Both missed our marks. No binding energy was checked on a semiconductor. A rebuilt layer's shift of levels depends on the structure that its search ended in, which all the methods share. In 76 such layers a second search moved it by a mean 22% (0.24 eV) in r²SCAN+rVV10, and by up to 2 eV, with a change of sign. It moved 78 plain overlayers' shifts by a mean 4%, and seven of those by 0.05 to 0.5 eV."], "members": [{"member": "bare GaAs(110), at 13.3 per nm²", "r²SCAN+rVV10": 1.46, "RPBE": 1.48, "rev-vdW-DF2": 1.44, "HSE06": 1.54}, {"member": "bare InP(110), at 12.2 per nm²", "r²SCAN+rVV10": 1.54, "RPBE": 1.53, "rev-vdW-DF2": 1.48, "HSE06": 1.66}, {"member": "bare In₀.₅Ga₀.₅As(110), at 12.3 per nm²", "r²SCAN+rVV10": 1.53, "RPBE": 1.59, "rev-vdW-DF2": 1.58, "HSE06": 1.62}], "agreement": {"margin": 0.03, "all methods": {"on_each_member's_sign": {"agree": 3, "disagree": 0}, "on_each_pair's_order": {"agree": 2, "disagree": 1}}, "RPBE against r²SCAN+rVV10": {"on_each_member's_sign": {"agree": 3, "disagree": 0}, "on_each_pair's_order": {"agree": 2, "disagree": 0, "too_close_to_tell": 1}, "mean_difference": 0.0233, "mean_absolute_difference_as_percent_of_the_mean_size": 2.0, "mean_absolute_difference_in_changes_between_members_as_percent_of_their_mean_size": 87.5}, "rev-vdW-DF2 against r²SCAN+rVV10": {"on_each_member's_sign": {"agree": 3, "disagree": 0}, "on_each_pair's_order": {"agree": 2, "disagree": 0, "too_close_to_tell": 1}, "mean_difference": -0.01, "mean_absolute_difference_as_percent_of_the_mean_size": 2.9, "mean_absolute_difference_in_changes_between_members_as_percent_of_their_mean_size": 137.5}, "HSE06 against r²SCAN+rVV10": {"on_each_member's_sign": {"agree": 3, "disagree": 0}, "on_each_pair's_order": {"agree": 2, "disagree": 0, "too_close_to_tell": 1}, "mean_difference": 0.0967, "mean_absolute_difference_as_percent_of_the_mean_size": 6.4, "mean_absolute_difference_in_changes_between_members_as_percent_of_their_mean_size": 50.0}}}]}